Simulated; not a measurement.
{"formula": "MgTiRhAl", "space_group": "F-43m", "property": "Seebeck coefficient against doping and temperature", "of": {"carriers": "holes"}, "method": {"name": "Boltzmann equation at a constant relaxation time, on r²SCAN's bands with spin–orbit coupling", "program": "The DFT code and BoltzTraP2 26.3.1", "known_error": "In our tests on 18 doped crystals with gaps under 1 eV in r²SCAN, it missed 76 measured coefficients by 24 μV/K in the median, and nine in ten by under 100."}, "notes": ["BoltzTraP2 interpolated the bands from 193 k-points that symmetry leaves distinct, and misses further points near the edges by about 1 meV.", "In an intermetallic compound of a transition metal, HSE06 can make the gap far too wide.", "Each mass is that of one parabolic band with as many holes and the same conductivity or Seebeck coefficient. Those are of the holes alone, and count the undoped crystal's own among them.", "While one sign of carrier conducts, the coefficient depends on how the relaxation time changes with energy, and not on its length. The second set of values has scattering in proportion to the density of states, which in doped crystals missed measurements by more, nearly always falling short, and sometimes had the wrong sign.", "Doping only moves the Fermi level in the static crystal's bands, which is crude at 10²¹ per cm³. Phonon drag and polarons are left out, and whether the crystal can be so doped or so heated isn't calculated.", "The remaining notes are on the crystal's structure and ground state.", "In an intermetallic compound, boride, carbide or silicide of a transition metal, the gap in r²SCAN can be too wide as well as too narrow."], "caution": "Some of these results are doubtful; see the notes after them.", "values": {"net_doping_per_cm3": [1e+18, 1e+19, 1e+20, 1e+21], "seebeck_coefficient_microvolt_per_K": {"300 K": [767, 569, 373, 191], "600 K": [792, 654, 456, 260], "900 K": [122, 437, 488, 295]}, "seebeck_coefficient_with_scattering_by_density_of_states_microvolt_per_K": {"300 K": [676, 478, 286, 130], "600 K": [599, 603, 409, 224], "900 K": [-240, 107, 451, 273]}, "conductivity_over_relaxation_time_1e18_per_ohm_m_s": {"300 K": [0.019, 0.19, 1.9, 19], "600 K": [0.019, 0.18, 1.8, 18], "900 K": [0.2, 0.26, 1.7, 17]}, "undoped_seebeck_coefficient_microvolt_per_K": {"600 K": 72, "900 K": 72}, "undoped_seebeck_coefficient_with_scattering_by_density_of_states_microvolt_per_K": {"600 K": -458, "900 K": -272}, "undoped_conductivity_over_relaxation_time_1e18_per_ohm_m_s": {"600 K": 0.0066, "900 K": 0.19}, "undoped_carriers_of_each_sign_per_cm3": {"600 K": 1.9e+17, "900 K": 6e+18}, "fermi_level_below_the_valence_band_top_eV": {"300 K": [-0.15, -0.09, -0.03, 0.04], "600 K": [-0.37, -0.26, -0.14, -0.01], "900 K": [-0.47, -0.42, -0.26, -0.07]}, "conductivity_mass_in_electron_masses": {"300 K": [1.5, 1.5, 1.5, 1.5], "600 K": [1.6, 1.6, 1.6, 1.6], "900 K": [1.7, 1.7, 1.7, 1.7]}, "seebeck_mass_in_electron_masses": {"300 K": [8.3, 8.3, 8.4, 8.9], "600 K": [8.1, 8.1, 8.1, 8.0], "900 K": [7.1, 7.1, 7.1, 7.0]}, "highest_power_factor_over_relaxation_time_1e10_W_per_m_K2_s": {"300 K": 69, "600 K": 120, "900 K": 140}, "doping_at_that_power_factor_per_cm3": {"300 K": 1e+21, "600 K": 1e+21, "900 K": 1e+21}, "seebeck_coefficient_at_that_power_factor_microvolt_per_K": {"300 K": 191, "600 K": 260, "900 K": 295}, "gap_of_these_bands_eV": 0.86}, "structure": {"cell": {"a": 6.227}, "sites": [["Mg", "4a", 0, 0, 0], ["Ti", "4c", 0.25, 0.25, 0.25], ["Rh", "4b", 0.5, 0.5, 0.5], ["Al", "4d", 0.75, 0.75, 0.75]], "relaxed_in": "r²SCAN", "starting_structure": "a calculated one from the Open Quantum Materials Database"}, "ground_state": {"method": "r²SCAN", "program": "dft", "energy_above_hull_meV_per_atom": 66, "magnetic_order": "none"}, "notes_on_the_results": {"notes": ["The undoped crystal's own electrons and holes change the coefficient by 10 μV/K or more up to 10¹⁸ per cm³ at 600 K and up to 10¹⁹ at 900 K, and the second set's often at heavier doping and lower temperature too. Those values hang on the gap, and on giving electrons and holes the same relaxation time. HSE06 gives these bands a gap of 1.11 eV.", "The bands have a gap of 0.86 eV, against a gap of 0.87 eV without spin–orbit coupling.", "Within 0.3 eV of their top, the valence bands have maxima at L (4 valleys) and at L (4 valleys, 0.02 eV lower). Valleys with a barrier of under 15 meV between them count as one.", "The undoped values hang on the gap, and the coefficient above all on the assumption that electrons and holes have the same relaxation time. At 600 and 900 K the two sets disagree even in its sign, so the bands alone don't settle it. At 300 K the gap is too wide for the sums to give them.", "The highest power factor is sought among the dopings of 10¹⁷ to 10²¹ per cm³ that give the coefficient the carriers' own sign, and leave the Fermi level within 0.5 eV of the gap. At 300, 600 and 900 K it is still rising at one of those limits."]}, "run_times": {"this_property": ["r²SCAN+SOC single point with band energies, 2 runs (4 atoms, 7×7×7 k-mesh): 7 s (bands at 35 k-points) and 8 s (bands at 48 k-points) on 4 vCPUs (AMD EPYC).", "r²SCAN+SOC single point with band energies (4 atoms, 7×7×7 k-mesh, bands at 150 k-points): 14 s on 16 vCPUs (Intel Xeon).", "BoltzTraP2, band interpolation and Boltzmann transport (4 atoms, 14 bands, 193 irreducible k-points): 18 s on 4 vCPUs (AMD EPYC).", "BoltzTraP2, band interpolation and search for valleys (4 atoms, 14 bands, 193 irreducible k-points): 7 s on 4 vCPUs (AMD EPYC).", "Together these used 6.4 vCPU-minutes."]}}